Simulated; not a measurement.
{"formula": "Bi2Te3", "space_group": "R-3m", "property": "relaxed structure and ground state", "method": {"name": "r²SCAN+rVV10", "program": "dft", "spin_orbit_shift_from": {"band gap": "r²SCAN+rVV10+SOC", "formation energy": "r²SCAN+rVV10+SOC"}, "in_general": "The crystal is relaxed with density functional theory in a plane-wave PAW code, using r²SCAN+rVV10, with spin. That is r²SCAN, a meta-GGA functional, with the nonlocal rVV10 term for dispersion forces. DFT starts from a learned potential's guess (PET-MAD or PET-OMat) where that lies near the starting structure, and from the starting structure too where the guess goes far. A few collinear magnetic orders are tried wherever a moment survives, and the relaxation keeps the starting symmetry unless such an order lowers it. All this is at 0 K, for perfectly ordered crystals, without zero-point energy, spin–orbit coupling or a Hubbard U."}, "structure": {"cell": {"a": 4.393, "c": 31.47}, "sites": [["Bi", "6c", 0, 0, 0.3982], ["Te", "3a", 0, 0, 0], ["Te", "6c", 0, 0, 0.2141]], "relaxed_in": "r²SCAN+rVV10", "starting_structure": "a measured one from the Crystallography Open Database", "before_relaxation": {"space_group": "R-3m", "cell": {"a": 4.395, "c": 30.44}, "sites": [["Bi", "6c", 0, 0, 0.4005], ["Te", "3a", 0, 0, 0], ["Te", "6c", 0, 0, 0.2097]]}}, "values": {"volume_Å3_per_atom": 35.06, "density_g_per_cm3": 7.59, "formation_energy_eV_per_atom": -0.271, "cohesive_energy_eV_per_atom": 2.79, "band_gap_eV": 0.7, "least_direct_gap_eV": 0.7, "formation_energy_with_spin_orbit_eV_per_atom": -0.193, "band_gap_with_spin_orbit_eV": 0.07, "magnetic_order": "none"}, "measured": ["Measured at an unlisted temperature: a = 4.395 Å and c = 30.440 Å (Feutelais et al., Materials Research Bulletin, 1993; COD 9012064). The relaxed volume is 3.3% larger. In the measured cell, the relaxed fractional coordinates put every atom within 0.14 Å of its measured place."], "notes_on_the_results": {"notes": ["Relaxed Bi₂Te₃: space group R-3m, 5 atoms in the primitive cell, 35.06 Å³ per atom, 7.59 g/cm³", "Neighbours: Bi has 6 Te (3 at 3.06 and 3 at 3.26 Å) [BiTe₆ octahedron, angles 85 to 92°]. Te1 has 6 Bi at 3.26 Å. Te2 has 3 Bi at 3.06 Å.", "The strongest bonds, judged by their lengths, form layers, and the shortest contact between those is Te–Te at 3.92 Å.", "DFT ends in this structure both from the starting structure and from a learned potential's guess.", "Formation energy: −0.271 eV per atom, from rhombohedral Bi (space group R-3m) and trigonal Te (space group P3_121).", "Magnetism: no moments survive from a start with parallel spins.", "Band gap (r²SCAN+rVV10): 0.70 eV, direct, at Γ.", "Band gap in r²SCAN+rVV10, with spin–orbit coupling: 0.07 eV, against 0.70 eV without it. With it the least direct gap is 0.17 eV. The gaps alone don't show whether the coupling has inverted the bands.", "In r²SCAN+rVV10 the coupling raises the formation energy by 0.078 eV per atom, to −0.193."]}, "run_times": {"this_calculation": ["r²SCAN+rVV10 single point, 3 runs (5 atoms): from 10 s (100 k-points) to 22 s (64 k-points, spin-polarised) on 4 vCPUs (Intel Xeon), summing to 51 s.", "r²SCAN+rVV10 relaxation, 4 runs (5 atoms): from 28 s (64 k-points, 5 steps) to 67 s (121 k-points, 10 steps) on 4 vCPUs (Intel Xeon), summing to 3.2 min.", "r²SCAN+rVV10 relaxation (5 atoms, 338 k-points, 8 steps): 31 s on 16 vCPUs (Intel Xeon).", "r²SCAN+rVV10 single point with band energies, 2 runs (5 atoms, 144 k-points): 8 s (bands at 23 k-points) and 20 s (bands at 94 k-points) on 4 vCPUs (Intel Xeon).", "r²SCAN+rVV10+SOC single point with band energies (5 atoms, 100 k-points, bands at 6 k-points): 28 s on 4 vCPUs (Intel Xeon).", "r²SCAN+rVV10+SOC single point with band energies (5 atoms, 100 k-points, with a search for the band edges over many further k-points): 66 s on 16 vCPUs (Intel Xeon).", "Together these used 46 vCPU-minutes."]}}